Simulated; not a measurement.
{"formula": "CaIn2O4", "space_group": "Fd-3m", "property": "infrared spectrum", "method": {"name": "r²SCAN, from the harmonic vibrations at Γ and the Born charges", "program": "dft", "known_error": "In our tests of r²SCAN on 200 measured infrared and Raman lines of 41 crystals, half of the frequencies were within 1.6% and nine in ten within 7%, soft ones worst, but no intensity was compared with a measurement."}, "notes": ["By symmetry, the optical modes are A1g + Eg + 3T2g, seen in Raman spectra alone; 4T1u, seen in infrared spectra alone; and 2A2u + 2Eu + T1g + 2T2u, seen in neither.", "The lines are at their harmonic, transverse frequencies. Stability away from Γ wasn't calculated. Intensities are areas, averaged over directions and for a mole of the formula as it's written. A relative one has the largest as 100, and is null where symmetry forbids the line. Only the main shares of the kinetic energy are given. A line with no motion named may still stretch bonds.", "The remaining notes are on the crystal's structure and ground state.", "The gap in r²SCAN is typically 20 to 30% too narrow, by our tests."], "caution": "The crystal's structure or ground state is in some doubt; see the notes after the results.", "values": {"infrared_active_lines": 4, "strongest_line_cm-1": 348, "its_intensity_km_per_mol": 3096, "total_intensity_km_per_mol": 4222, "highest_polar_longitudinal_frequency_cm-1": 588, "lines": [{"frequency_cm-1": 94, "symmetry": "T2u", "relative_intensity": null, "raman_active": false, "kinetic_energy": "In 92%"}, {"frequency_cm-1": 152, "symmetry": "T1u", "relative_intensity": 0, "raman_active": false, "kinetic_energy": "In 56%, Ca 34%"}, {"frequency_cm-1": 163, "symmetry": "Eu", "relative_intensity": null, "raman_active": false, "kinetic_energy": "In 99%"}, {"frequency_cm-1": 211, "symmetry": "T2g", "relative_intensity": null, "raman_active": true, "kinetic_energy": "Ca 83%, O 17%"}, {"frequency_cm-1": 274, "symmetry": "T1g", "relative_intensity": null, "raman_active": false, "kinetic_energy": "O 100%", "motion": "stretches In–O"}, {"frequency_cm-1": 275, "symmetry": "T1u", "relative_intensity": 7, "raman_active": false, "kinetic_energy": "In 52%, Ca 47%"}, {"frequency_cm-1": 288, "symmetry": "A2u", "relative_intensity": null, "raman_active": false, "kinetic_energy": "In 99%"}, {"frequency_cm-1": 310, "symmetry": "Eg", "relative_intensity": null, "raman_active": true, "kinetic_energy": "O 100%", "motion": "stretches In–O"}, {"frequency_cm-1": 348, "symmetry": "T1u", "relative_intensity": 100, "raman_active": false, "kinetic_energy": "O 81%, In 19%", "motion": "stretches In–O"}, {"frequency_cm-1": 354, "symmetry": "T2u", "relative_intensity": null, "raman_active": false, "kinetic_energy": "O 92%", "motion": "stretches In–O"}, {"frequency_cm-1": 429, "symmetry": "T2g", "relative_intensity": null, "raman_active": true, "kinetic_energy": "O 84%, Ca 16%", "motion": "stretches Ca–O and In–O"}, {"frequency_cm-1": 454, "symmetry": "Eu", "relative_intensity": null, "raman_active": false, "kinetic_energy": "O 99%", "motion": "stretches In–O"}, {"frequency_cm-1": 476, "symmetry": "T1u", "relative_intensity": 28, "raman_active": false, "kinetic_energy": "O 88%", "motion": "stretches Ca–O and In–O"}, {"frequency_cm-1": 510, "symmetry": "T2g", "relative_intensity": null, "raman_active": true, "kinetic_energy": "O 98%", "motion": "stretches In–O"}, {"frequency_cm-1": 572, "symmetry": "A2u", "relative_intensity": null, "raman_active": false, "kinetic_energy": "O 99%", "motion": "stretches In–O and Ca–O"}, {"frequency_cm-1": 598, "symmetry": "A1g", "relative_intensity": null, "raman_active": true, "kinetic_energy": "O 100%", "motion": "stretches Ca–O and In–O"}]}, "structure": {"origin_choice": 2, "cell": {"a": 9.28}, "sites": [["Ca", "8a", 0.125, 0.125, 0.125], ["In", "16d", 0.5, 0.5, 0.5], ["O", "32e", 0.264, 0.264, 0.264]], "relaxed_in": "r²SCAN", "starting_structure": "a calculated one from the Materials Project"}, "ground_state": {"method": "r²SCAN", "program": "dft", "energy_above_hull_meV_per_atom": 16, "magnetic_order": "none"}, "notes_on_the_results": {"notes": ["The Born charges, as means over directions and each element's atoms, are 2.41 for Ca, 3.04 for In and −2.12 for O. A flat surface's strongest phonon polariton, at which the permittivity is −1, lies at 556 cm⁻¹.", "The remaining notes are on the crystal's structure and ground state.", "The crystal lies 16 meV per atom above another structure of this formula, one built by analogy with a form of SrIn₂O₄, in space group Pnma."]}, "run_times": {"this_property": ["r²SCAN DFPT Γ-point phonons, permittivity and Born charges with their ground state (14 atoms, 4×4×4 k-mesh, 4×4×4 k-mesh for the density and further k-points of its own for the field's response): 55 s on 4 vCPUs (Intel Xeon 6975P-C)."]}}